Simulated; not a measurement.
{"material": "A free film of polar orthorhombic (Pca2₁) Hf0.5Zr0.5O2 with (110) faces, 10 layers of cations thick, at its crystal's own lattice, bare", "series": ["A free film of polar orthorhombic (Pca2₁) Hf0.5Zr0.5O2 with (110) faces, at its crystal's own lattice, bare. What changes is the thickness.", "A free film of a compound in the phase polar orthorhombic (Pca2₁) with (110) faces, 10 layers of cations thick, at its crystal's own lattice, bare. What changes is the compound.", "A free film of Hf0.5Zr0.5O2 with faces that come from the fluorite cube's {110}, 10 layers of cations thick, at its crystal's own lattice, bare. What changes is the phase and its face."], "method": "Plane-wave PAW DFT in VASP 6.6.1, with static nuclei and a 600 eV cutoff, on a neutral periodic film of Zr10Hf10O40 with 14 Å of vacuum and a dipole correction. It was cut from the crystal's r²SCAN+rVV10 structure (indexed on a cell of 5.249, 5.038 and 5.061 Å at 90.0°, 90.0° and 90.0°), with a face of 5.061 × 7.274 Å at 90.0°. Hf and Zr fill alternate planes, which cross the film. Energies are on a 2×1 k-mesh that is shifted off Γ. Levels are on a 2×2 one with Γ, which can miss a band's edge, and so are HSE06's energies, as differences from r²SCAN+rVV10's. One-shot HSE06 is HSE06's energy and levels on r²SCAN+rVV10's orbitals, without self-consistency. There is no vibrational energy, substrate or electrode. The learned potential PET-MAD, with an electrostatic term of ours, relaxed 237 arrangements of a face on 1 cut between the layers of cations, with the inside held, and then 14 whole films. It also relaxed 4 starts made from the forms that like films take at another thickness or strain, in a smaller cell or in a like compound, or from its own with Hf and Zr exchanged. With steps from PET-MAD, r²SCAN+rVV10 relaxed 1 structure. No larger cell was searched, and no other phase unless this film or a like one fell into it. Every atom was free, with no symmetry. The other functionals' values are single points on that structure and on its crystal's. By our own marks, a film keeps its phase if at most a twentieth of its middle layers' bonds break, as few are new, and as vectors they lie within 0.35 Å of the crystal's on average. A bond that moves by over 1.2 Å counts as broken.", "known_errors": ["r²SCAN+rVV10's bare surface energies, as means over Wulff shapes, against 17 measured on oxides, nearly all by calorimetry on powders: 28% off on average (our mark is 25%), and 7 are too large in size; the changes between them are 79% off (mark 50%), and 37 of 49 go the right way. This missed our marks. The measurements disagree too: monoclinic ZrO2 has 3.45 J/m² by its heat of solution (Radha et al., 2009), and 1.93 by that of adsorbing water (Drazin and Castro, 2015).", "r²SCAN+rVV10's shifts of the outer atoms, against 18 from diffraction on TiO2, Al2O3, MgO and ZnO: 64% off on average (our mark is 40%), and 12 are too large in size; 16 of 18 have the right sign. This missed our marks.", "The crystals' ionisation energies in HSE06, one-shot or self-consistent, against 9 from photoemission on oxides and GaN: 7% off on average (our mark is 10%), and 3 are too large in size; the changes between them are 71% off (mark 50%), and 24 of 27 go the right way. This missed our marks.", "A search with twice the effort, from another seed, found a lower form, by over 0.02 J/m², in 0 of 40 bare films that keep their phase. The largest gain was 0.00 J/m², or 0% of their mean surface energy.", "The records give the forms so found, but a film with no such start may have missed as much.", "In PBEsol, Quantum ESPRESSO's energies for each area differ from VASP's by 1.1% on average, in 82 of our bare films.", "On average over the 306 of our bare Hf0.5Zr0.5O2 films that had both, one-shot HSE06 differs from self-consistent HSE06 by 0.2% in the energy for each area, +0.05 eV (+0.6%) in the ionisation energy and +0.13 eV (+2.4%) in the gap."], "thickness_at_the_crystal's_density_nm": 1.82, "r²SCAN+rVV10_phase": "Of the 84 bonds that its middle has as cut, it has broken 0, and it has made 0 new. As vectors they lie 0.04 Å from the crystal's. The coordination there is 6.8. So it keeps its phase.", "energies": {"about": "The film's energy over that of its crystal, for the area of its two faces, so it's their mean.", "surface_energy_J_per_m2": {"r²SCAN+rVV10": 1.966, "r²SCAN": 1.726, "PBEsol": 1.594, "LDA": 1.786, "one-shot HSE06": 1.595, "spread_as_percent_of_the_main_value": 19}, "the_compound's_usual_phase": "monoclinic (P2₁/c)", "the_film's_energy_over_that_phase's_crystal_meV_per_cation": {"r²SCAN+rVV10": 491.2, "r²SCAN": 451.8, "PBEsol": 422.0, "LDA": 454.4, "one-shot HSE06": 433.3}, "its_own_crystal's_part_of_that_meV_per_cation": {"r²SCAN+rVV10": 39.3, "r²SCAN": 55.3, "PBEsol": 55.8, "LDA": 43.9, "one-shot HSE06": 66.7}}, "r²SCAN+rVV10_stress": {"about": "The film's stress beyond its crystal's, as the mean of its two faces. It's positive where a face would shrink, and x is along the cell's first axis.", "surface_stress_N_per_m": {"xx": -2.57, "yy": 0.75, "xy": -0.02}}, "r²SCAN+rVV10_polarisation": {"cations'_mean_shift_against_the_anions_along_x_y_and_the_normal_A": {"in_the_crystal": [-0.289, 0.0, 0.0], "in_the_film's_middle": [-0.289, 0.0, 0.0]}, "about_that_shift": "The film's is the crystal's, plus the mean change in each middle cation's offset from the centre of the 8 anions that are its nearest in the unstrained crystal.", "that_shift_in_the_middle_along_the_crystal's_as_percent_of_it": 100}, "levels_eV": {"the_top's_vacuum_over_the_bottom's": {"r²SCAN+rVV10": 0.01, "r²SCAN": 0.01, "PBEsol": 0.01, "LDA": 0.01}, "about_the_edges": "Against the vacuum beside each face. The film's own edges are its last filled and first empty levels, wherever in the film they lie. The crystal's edges are those of the bulk, placed by the mean potential at the middle layers' cations, so they leave out surface states and confinement.", "the_film's_own_edges": {"r²SCAN+rVV10": {"top": {"ionisation_energy": 5.83, "electron_affinity": 1.82}, "bottom": {"ionisation_energy": 5.83, "electron_affinity": 1.82}, "gap": 4.01}, "one-shot HSE06": {"top": {"ionisation_energy": 6.58, "electron_affinity": 1.37}, "bottom": {"ionisation_energy": 6.58, "electron_affinity": 1.37}, "gap": 5.21}}, "the_crystal's_edges": {"r²SCAN+rVV10": {"top": {"ionisation_energy": 6.16, "electron_affinity": 1.57}, "bottom": {"ionisation_energy": 6.16, "electron_affinity": 1.58}, "gap": 4.58}, "one-shot HSE06": {"top": {"ionisation_energy": 6.91, "electron_affinity": 1.08}, "bottom": {"ionisation_energy": 6.91, "electron_affinity": 1.08}, "gap": 5.83}}}, "r²SCAN+rVV10_structure": {"about": "Coordinations are Hoppe's effective ones, with their weighted bond lengths. An anion's charge is Bader's, with its hydrogens'. A face's anions are those down to 1.2 Å under its outer layer of cations.", "space_group_within_0.05_A": "P2_1", "its_cut_leaves_two_like_faces": true, "the_crystal": {"coordination": 6.8, "bond_A": 2.139, "bader_charge_e": 2.67, "anions": ["4 O on 3 cations at 2.11 Å, -1.33 e", "4 O on 4 cations at 2.18 Å, -1.34 e"]}, "layers_of_cations_from_the_top": {"coordination": [5.3, 6.6, 6.9, 6.8, 6.8, 6.8, 6.8, 6.9, 6.6, 5.3], "bond_A": [2.069, 2.132, 2.135, 2.14, 2.139, 2.139, 2.14, 2.135, 2.132, 2.069], "bader_charge_e": [2.59, 2.66, 2.67, 2.67, 2.67, 2.67, 2.67, 2.67, 2.66, 2.59]}, "spacings_between_them_A": [1.301, 2.218, 1.498, 2.101, 1.542, 2.101, 1.498, 2.218, 1.301], "their_changes_from_the_crystal's_percent": [-17.4, 7.7, -4.9, 2.0, -2.2, 2.0, -5.0, 7.7, -17.5], "each_face's_anions_and_any_foreign_ones_inside": {"top": ["1 O on 2 cations at 2.00 Å, -1.26 e", "4 O on 3 cations at 2.11 Å, -1.31 e"], "bottom": ["1 O on 2 cations at 2.00 Å, -1.26 e", "4 O on 3 cations at 2.11 Å, -1.31 e"]}, "cell_A": [[5.061, 0.0, 0.0], [0.0, 7.274, 0.0], [0.0, 0.0, 30.7]], "fractional_positions": {"O": "0.5078 0.0423 0.7717; 0.0688 0.6474 0.7709; 0.9902 0.0297 0.7659; 0.5807 0.5288 0.7542; 0.1007 0.3165 0.7290; 0.4934 0.8178 0.7033; 0.5981 0.2087 0.7000; 0.9899 0.8103 0.6999; 0.4967 0.5205 0.6547; 0.1061 0.1292 0.6542; 0.9951 0.5074 0.6510; 0.6112 0.0105 0.6253; 0.1102 0.7994 0.6113; 0.4968 0.3039 0.5852; 0.6051 0.6788 0.5825; 0.9970 0.2870 0.5825; 0.4973 0.0016 0.5358; 0.1077 0.6086 0.5357; 0.9970 0.9854 0.5324; 0.6148 0.4890 0.5063; 0.1147 0.2785 0.4935; 0.4970 0.7821 0.4675; 0.6079 0.1589 0.4642; 0.9973 0.7660 0.4641; 0.4972 0.4806 0.4175; 0.1054 0.0887 0.4174; 0.9970 0.4636 0.4147; 0.6106 0.9682 0.3886; 0.1111 0.7570 0.3746; 0.4953 0.2602 0.3489; 0.6062 0.6385 0.3458; 0.9968 0.2472 0.3453; 0.4902 0.9576 0.3000; 0.0982 0.5588 0.2999; 0.9936 0.9499 0.2967; 0.6010 0.4513 0.2709; 0.0801 0.2389 0.2456; 0.4902 0.7381 0.2340; 0.5685 0.1207 0.2290; 0.0077 0.7254 0.2283", "Zr": "0.7426 0.2629 0.7581; 0.2400 0.5720 0.7144; 0.7403 0.7562 0.6447; 0.2453 0.0486 0.5913; 0.7452 0.2390 0.5270; 0.2452 0.5285 0.4729; 0.7454 0.7189 0.4087; 0.2404 0.0112 0.3552; 0.7403 0.1958 0.2856; 0.2426 0.5048 0.2418", "Hf": "0.7589 0.8035 0.7558; 0.2463 0.0488 0.7147; 0.7495 0.2806 0.6399; 0.2460 0.5319 0.5957; 0.7479 0.7566 0.5231; 0.2480 0.0109 0.4768; 0.7461 0.2356 0.4042; 0.2498 0.4870 0.3600; 0.7464 0.7189 0.2851; 0.2591 0.9644 0.2441"}}, "run_times": ["a crystal's r²SCAN+rVV10 relaxation in VASP, with steps from PET-MAD, 2 runs (12 atoms): 219 to 255 s each on 16 vCPUs (AMD EPYC).", "a search of the faces with the learned potential PET-MAD, 2 runs (60 atoms): 170 to 210 s each on 16 vCPUs (AMD EPYC).", "a film's r²SCAN+rVV10 relaxation in VASP, with steps from PET-MAD (60 atoms): 1,144 s on 16 vCPUs (AMD EPYC).", "relaxations with the learned potential PET-MAD, 2 runs (60 atoms): 37 to 45 s each on 8 vCPUs (AMD EPYC, Intel Xeon).", "a film's single points in VASP, in r²SCAN+rVV10, r²SCAN, PBEsol and the LDA, with Bader's charges by critic2 (60 atoms): 1,516 s on 16 vCPUs (AMD EPYC).", "a film's one-shot HSE06 single point in VASP, after one in r²SCAN+rVV10 (60 atoms): 1,382 s on 16 vCPUs (AMD EPYC).", "a crystal's single points in VASP, in r²SCAN+rVV10, r²SCAN, PBEsol and the LDA, with Bader's charges by critic2 (12 atoms): 133 s on 8 vCPUs (AMD EPYC).", "a crystal's one-shot HSE06 single point in VASP, after one in r²SCAN+rVV10, 3 runs (12 atoms): 177 to 210 s each on 8 vCPUs (AMD EPYC).", "a crystal's single points in VASP, in r²SCAN+rVV10, r²SCAN, PBEsol and the LDA, with Bader's charges by critic2, 2 runs (12 atoms): 215 to 322 s each on 16 vCPUs (AMD EPYC)."]}